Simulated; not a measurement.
{"material": "amorphous Ti₆₂Ge₂₇Zr₁₁ oxide", "nominal_atomic_percent": {"Ge": 9.0, "O": 66.67, "Ti": 20.67, "Zr": 3.67}, "how_its_cells_were_made": "The learned potential PET-MAD-S 1.6 cooled 6 melts of about 100 atoms (starting temperature 3000 to 3700 K) at 66 to 81 K/ps, with its pressure corrected to DFT's, to 45% of their starting temperature, and then to 300 K in a few ps. VASP, in r²SCAN+rVV10 without spin, then relaxed each glass's atoms and volume at 0 K. Springs kept the hot anions from pairing. So fast a quench leaves more disorder than a real glass has, and the composition may really crystallise or unmix.", "cell": "Number 3 of 6. One cell's values scatter about the glass's.", "atoms_in_the_cell": {"Ge": 9, "O": 66, "Ti": 21, "Zr": 3}, "structure": {"method": "A learned potential's quench, last relaxed in r²SCAN+rVV10 by our DFT code.", "cubic_cell_side_angstrom": 10.547, "positions_angstrom": {"Ge": [[6.59, 2.77, 0.32], [8.18, 9.61, 0.58], [9.74, 5.96, 7.58], [2.44, 6.5, 1.9], [1.27, 7.46, 9.77], [7.59, 7.39, 3.72], [5.21, 0.07, 10.51], [5.62, 0.65, 7.54], [8.22, 2.1, 3.22]], "O": [[2.4, 3.39, 8.56], [3.41, 6.93, 3.29], [1.84, 1.25, 5.6], [4.02, 7.31, 5.72], [7.67, 8.38, 10.04], [8.92, 6.31, 3.16], [8.53, 8.7, 4.44], [1.24, 10.12, 3.01], [1.03, 9.19, 9.22], [0.94, 5.62, 2.4], [2.88, 7.79, 8.63], [2.13, 8.98, 6.33], [9.59, 5.56, 5.83], [5.06, 4.65, 5.99], [1.71, 2.25, 3.13], [5.79, 4.26, 0.78], [3.36, 0.37, 3.91], [1.7, 5.69, 9.83], [9.16, 8.99, 1.87], [4.43, 10.02, 6.93], [2.86, 3.24, 6.13], [7.79, 5.88, 0.6], [2.13, 7.8, 0.81], [9.6, 2.22, 2.14], [6.66, 7.67, 2.28], [9.9, 4.58, 8.62], [3.4, 5.17, 1.24], [10.44, 4.09, 3.95], [0.62, 6.99, 7.76], [1.75, 0.66, 8.13], [9.08, 0.9, 7.5], [8.33, 6.93, 7.85], [7.84, 2.7, 9.67], [9.3, 1.79, 4.81], [3.99, 2.18, 2.29], [6.61, 10.27, 1.1], [1.6, 6.0, 5.36], [9.29, 0.13, 10.3], [8.06, 3.5, 6.86], [5.04, 2.34, 7.52], [3.52, 4.27, 3.85], [5.52, 9.48, 4.39], [0.57, 7.72, 3.75], [1.5, 0.59, 0.58], [10.04, 4.42, 0.73], [6.36, 6.95, 4.93], [5.23, 1.83, 10.33], [6.32, 10.36, 8.94], [6.85, 2.19, 2.0], [5.07, 4.82, 8.83], [3.83, 10.13, 9.53], [0.03, 3.03, 6.73], [6.78, 1.1, 6.29], [4.19, 10.41, 1.52], [7.66, 3.52, 4.24], [3.17, 5.69, 7.55], [5.58, 7.52, 7.9], [1.64, 3.24, 0.77], [5.07, 2.1, 4.52], [5.58, 5.33, 2.97], [0.15, 2.26, 9.21], [7.17, 9.17, 6.67], [10.45, 10.02, 5.11], [7.5, 0.55, 3.75], [5.05, 7.0, 0.03], [10.19, 7.16, 10.5]], "Ti": [[9.05, 2.56, 8.28], [4.38, 3.99, 2.13], [4.43, 6.51, 8.94], [6.15, 6.22, 1.25], [0.44, 0.39, 9.71], [4.49, 5.89, 4.42], [9.38, 3.54, 5.43], [0.96, 4.05, 9.84], [5.48, 8.48, 5.83], [1.79, 10.17, 4.92], [2.5, 0.74, 2.09], [7.21, 8.25, 8.31], [9.47, 6.08, 1.17], [0.16, 5.96, 4.24], [3.12, 2.39, 4.42], [3.96, 4.02, 7.6], [0.45, 3.42, 2.16], [2.81, 9.65, 8.17], [1.6, 2.3, 7.24], [2.26, 7.04, 6.66], [10.18, 9.15, 3.38]], "Zr": [[6.31, 3.12, 5.79], [5.44, 0.54, 3.12], [8.48, 0.01, 5.68]]}}, "density": {"method": "The volume that VASP's r²SCAN+rVV10 gave after the learned potential's quench.", "known_error": "It was 4% from the measured density (root mean square) in 45 oxide glasses and dense films.", "g_per_cm3": 4.23}, "thermal_conductivity": {"method": "Calculated by the harmonic theory of Allen and Feldman, in r²SCAN+rVV10 without spin, by our plane-wave PAW DFT code. That relaxed the cell's atoms again at its volume, to 0.003 eV/Å, and found its force constants by perturbation theory, at 500 eV and Γ. They were interpolated to 4×4×4 wavevectors, with the long-ranged forces of the Born charges. A mode's diffusivity sums its couplings to the others by the heat flux, and we gave that sum's delta function a Gaussian's standard deviation of 1.2 meV, which is four spacings of the lower half of the modes. The modes have Bose–Einstein statistics, and the structure is frozen at every temperature. Anharmonicity, the long free paths of sound waves, any electrons' heat and a film's interfaces are left out.", "known_error": "It usually reads low, and it failed its check on films. For about 55 bulk oxide glasses at room temperature, it gave a median 0.8 of the measured value, and 0.65 to 1.1 for eight in ten. About a quarter of those were measured as diffusivities, which we multiplied by our own heat capacities. For 19 oxide and nitride films the median was 0.8 too, but that range was 0.5 to 1.6, and it predicted the changes between one laboratory's films no better than assuming none. In–Zn and In–Ga–Zn oxides read 0.45 to 0.75, and no oxide of Hf or Zr could be checked. Other temperatures are nearly unchecked, and the cold values can be much lower still, as Si₃N₄'s was at 100 K.", "at_300_k_w_per_m_k": 1.05, "along_x_y_and_z_at_300_k_w_per_m_k": [1.03, 0.997, 1.12], "by_temperature_w_per_m_k": {"100 K": 0.476, "150 K": 0.695, "200 K": 0.853, "250 K": 0.967, "300 K": 1.05, "400 K": 1.16, "500 K": 1.22, "600 K": 1.26}}, "dielectric_response": {"method": "Perturbation theory in r²SCAN+rVV10 by our DFT code, on a shifted 2×2×2 mesh, with the ions' part from the harmonic modes at Γ. One soft mode can dominate that part in a cell.", "known_error": "These weren't themselves checked against measurements. In 356 oxide cells both constants were a median 2% above those of a method in VASP, whose static constant erred by about 25% against measured oxides. That one was 1.6 to 1.8 times too high for five of nine films with much La or Zr, and only 0.4 to 0.6 of the four highest measured constants, those of Nb₂O₅, SrTa₂O₆, LaLuO₃ and a bismuth borate.", "electronic_dielectric_constant": 4.75, "static_dielectric_constant": 18.9, "mean_born_charges_e": {"Ge": 4.08, "O": -2.42, "Ti": 5.07, "Zr": 5.52}}, "run_times": ["r²SCAN+rVV10 relaxation, perturbation theory with a field and Allen–Feldman sums in our DFT code (99 atoms): 527 s on 16 vCPUs (AMD EPYC)."]}